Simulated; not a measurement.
{"formula": "Sr4Sn2Bi5", "space_group": "P2/m", "property": "Bader charges", "method": {"name": "r²SCAN+rVV10, with Bader's analysis of the density", "program": "our DFT code", "known_error": "In our tests on over 100 crystals, our DFT code's and VASP's mean charges of an element differed by 0.01 e in the median, and by about 0.3 e at most, in perchlorates, where our DFT code's match a calculation with all the electrons."}, "notes": ["Sites are numbered by element in the order of the structure's list, and are given only where an element's atoms differ by 0.05 e or more.", "A Bader charge is not an oxidation state: in a salt it's usually smaller, and in an alloy it also counts how the atoms share the space.", "Our own script averages the atoms' charges, and gives any maximum of the density on a bond between two like atoms of a non-metal or metalloid to those atoms.", "Electrons between the atoms, as in an electride, count as an atom's unless the density has a maximum there.", "The values leave out spin–orbit coupling."], "structure": {"cell": {"a": 8.286, "b": 4.755, "c": 9.645, "beta": 96.72}, "sites": [["Sr", "2m", 0.2591, 0, 0.586], ["Sr", "2m", 0.2791, 0, 0.1151], ["Sn", "2n", 0.4106, 0.5, 0.3652], ["Bi", "1b", 0, 0.5, 0], ["Bi", "2n", 0.0346, 0.5, 0.3355], ["Bi", "2n", 0.3526, 0.5, 0.8549]], "relaxed_in": "r²SCAN+rVV10", "starting_structure": "a calculated one from the Alexandria database"}, "values": {"mean_charges_e": {"Sr": 1.38, "Sn": -0.84, "Bi": -0.77}, "charges_of_unlike_sites_e": {"Bi1": -0.85, "Bi2": -0.69, "Bi3": -0.8}, "mean_basin_volumes_Å3": {"Sr": 21.6, "Sn": 37.9, "Bi": 43.1}}, "ground_state": {"method": "r²SCAN+rVV10", "program": "our DFT code", "energy_above_hull_meV_per_atom": 54, "magnetic_order": "none"}, "run_times": {"this_property": ["Our DFT code, r²SCAN+rVV10 single point with Bader charges (11 atoms, 240 k-points): 21 s on 16 vCPUs (AMD EPYC)."]}}